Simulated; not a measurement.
{"conductor": "Al3Sc (L12)", "boundary": "Σ3 (11-1)/(-1-15)[1-10] asymmetric tilt boundary", "disorientation_deg": 60.0, "series": ["The resistance of grain boundaries in Al3Sc (L12): the misorientation of the (111) twin, on other planes through [1-10]", "The resistance of the Σ3 (11-1)/(-1-15)[1-10] asymmetric tilt boundary in cubic conductors"], "method": "Landauer transmission at zero bias between two semi-infinite perfect crystals, from plane-wave PAW DFT in our DFT code, in r²SCAN, PBEsol and LAK (the meta-GGA of Lebeda, Aschebrock and Kümmel), all on one structure. The junction's potential comes from a slab of 248 atoms, with about 15 Å or more of each crystal, k-points that span 57 Å or more, Fermi–Dirac occupations at 300 K and no search for lower electronic states. Each crystal's potential comes from a bulk run of its own. The plane waves fade out smoothly around 330 eV in r²SCAN, 300 eV in PBEsol and 570 eV in LAK. The conductance per area, G, is averaged over the electrons' energies at 300 K, with the atoms at rest, and is summed over 312 inequivalent k-points in r²SCAN, which the program refined. With G₁ and G₂ the perfect crystals' ballistic conductances, the specific resistance is 1/G − (1/G₁ + 1/G₂)/2, a formula that takes the arriving electrons' directions to be randomised. 1 fΩ m² is 10⁻¹⁵ Ω m². In r²SCAN, PBEsol and LAK we left out the program's second self-consistent run, at 300 K and on refined k-points.", "structure_found_by": "The clean boundary is flat, ordered and at 0 K. 679 trials on interatomic potentials, ranked by the learned potential PET-MAD, proposed its forms, at the crystal's own composition. r²SCAN relaxed the best in a periodic bicrystal, whose boundaries are about 15 Å apart, and this is the lowest that ended soundly, or the simplest that ties with it. It was then set between two perfect crystals at r²SCAN's lattice, which were held at the offset of that bicrystal's grains, and r²SCAN relaxed the 20 Å between them again, in a slab with about 7 Å or more of each.", "tests": "On 15 ordered grain boundaries in 11 conductors, 25 Å of each crystal in the slab changed the resistance by at most 0.5%. Relaxing a region about 10 Å thicker around each of those boundaries changed its resistance by at most 2%. As a second code, SIESTA with TBtrans repeated 200 of our smaller ordered boundaries in PBEsol, on the same structures and by the same formula. Of those, 95 had a guest, and 183 were drawn at random. It gave no result on 2 more. Our DFT code's whole resistance differed from SIESTA's by a median 1.3%, and by at most 20%.", "lab_check": "We found no usable measurement of the resistance of a boundary or fault in such a compound. On elemental metals' clean boundaries this method missed its lab check, as in earlier studies, since real polycrystals resisted up to several times as much.", "results": {"r²SCAN": {"specific_resistance_fOhm_m2": 2.16, "conductance_per_fOhm_m2": 0.2536, "perfect_crystal's_ballistic_conductance_per_fOhm_m2": {"lower grain": 0.544, "upper grain": 0.578}, "percent_of_channels_reflected": {"lower grain": 53.4, "upper grain": 56.1}, "percent_that_must_reflect_for_want_of_a_channel_at_the_same_wavevector_of_this_cell": {"lower grain": 8.0, "upper grain": 14.0}, "program's_estimate_of_the_k_sum's_error_in_the_conductance_percent": 0.6}, "PBEsol": {"specific_resistance_fOhm_m2": 2.11, "conductance_per_fOhm_m2": 0.2576, "perfect_crystal's_ballistic_conductance_per_fOhm_m2": {"lower grain": 0.546, "upper grain": 0.581}, "percent_of_channels_reflected": {"lower grain": 52.8, "upper grain": 55.7}, "percent_that_must_reflect_for_want_of_a_channel_at_the_same_wavevector_of_this_cell": {"lower grain": 8.0, "upper grain": 14.0}, "program's_estimate_of_the_k_sum's_error_in_the_conductance_percent": 0.6}, "LAK": {"specific_resistance_fOhm_m2": 2.18, "conductance_per_fOhm_m2": 0.2523, "perfect_crystal's_ballistic_conductance_per_fOhm_m2": {"lower grain": 0.544, "upper grain": 0.577}, "percent_of_channels_reflected": {"lower grain": 53.6, "upper grain": 56.3}, "percent_that_must_reflect_for_want_of_a_channel_at_the_same_wavevector_of_this_cell": {"lower grain": 8.0, "upper grain": 13.0}, "program's_estimate_of_the_k_sum's_error_in_the_conductance_percent": 0.6}}, "range_across_methods_as_percent_of_their_mean": 3.3, "resistivity_that_one_such_boundary_across_a_line_every_10_nm_would_add_uOhm_cm": {"r²SCAN": 21.6, "PBEsol": 21.1, "LAK": 21.8}, "copper_calculated_likewise": {"boundary": "Σ5 (210)[001] symmetric tilt boundary", "specific_resistance_fOhm_m2": {"r²SCAN": 0.142, "PBEsol": 0.14, "LAK": 0.146}, "this_boundary's_over_that": {"r²SCAN": 15, "PBEsol": 15, "LAK": 15}}, "the_boundary": {"about": "In r²SCAN, for the clean boundary in the periodic bicrystal. A bond joins unlike atoms within 3.61 Å. An atom is disturbed if its neighbours lie, as a root mean square, over a tenth of the shortest bond from their places in either grain.", "lattice_constants_A": [4.087, 4.087, 4.087], "energy_J_m2": 0.876, "excess_volume_A3_per_A2": 0.4, "repeat's_area_A2": 86.8, "the_boundary's_plane_is": "no mirror or glide plane", "disturbed_atoms_per_nm2": 25.4, "net_bonds_missing_per_nm2": 6.9, "shortest_distances_A": {"bicrystal": {"Al–Al": 2.73, "Al–Sc": 2.77, "Sc–Sc": 3.04}, "bulk": {"Al–Al": 2.89, "Al–Sc": 2.89, "Sc–Sc": 4.09}}}, "its_electrons": {"method": "r²SCAN", "percent_reflected_at_0.15_eV_below_the_Fermi_level_at_it_and_0.15_eV_above": [54, 55, 56], "least_and_most_Bader_charge_e": {"between_the_crystals": {"Al": [-0.57, -0.26], "Sc": [1.22, 1.34]}, "in_the_lower_crystal": {"Al": -0.42, "Sc": 1.27}}}, "structure": {"repeat_in_the_plane_A": [[5.7793, 0.0, 0.0], [-2.8897, 15.0152, 0.0]], "lower_crystal": {"fills_the_heights_below_A": 4.886, "vectors_A": [[-2.8897, -5.0051, 0.0], [5.7793, 0.0, 0.0], [-2.8897, -1.6684, 2.3594]], "atoms_A": [["Sc", 0.0, 8.342, 6.065], ["Al", -1.445, 5.839, 6.065], ["Al", 1.445, 5.839, 6.065], ["Al", 0.0, 6.673, 8.425]]}, "atoms_between_A": [["Al", 2.89, 8.347, 6.062], ["Al", 0.0, 3.339, 6.075], ["Al", 0.0, 13.345, 6.066], ["Sc", 0.0, 8.341, 6.055], ["Al", 4.336, 5.836, 6.07], ["Al", 1.443, 5.836, 6.07], ["Sc", 2.89, 3.337, 6.077], ["Al", 1.443, 0.837, 6.067], ["Al", 4.336, 0.837, 6.067], ["Sc", 2.89, 13.349, 6.076], ["Al", 1.444, 10.849, 6.066], ["Al", -1.444, 10.849, 6.066], ["Al", 1.438, 9.182, 8.407], ["Al", -1.438, 9.182, 8.407], ["Al", 0.0, 6.661, 8.418], ["Sc", 0.0, 1.665, 8.431], ["Al", 2.89, 11.691, 8.439], ["Al", 2.89, 1.676, 8.432], ["Sc", 2.89, 6.677, 8.415], ["Al", 1.448, 14.178, 8.44], ["Al", -1.448, 14.178, 8.44], ["Sc", 0.0, 11.691, 8.449], ["Al", 4.335, 4.175, 8.46], ["Al", 1.444, 4.175, 8.46], ["Al", -1.442, 7.519, 10.726], ["Al", 1.442, 7.519, 10.726], ["Sc", 2.89, 10.011, 10.753], ["Al", 0.0, 10.03, 10.765], ["Sc", 2.89, -0.009, 10.779], ["Al", 4.342, 2.524, 10.785], ["Al", 1.438, 2.524, 10.785], ["Al", 2.89, 14.972, 10.804], ["Al", 2.89, 5.026, 10.818], ["Al", 1.442, 12.507, 10.861], ["Al", -1.442, 12.507, 10.861], ["Sc", 0.0, 5.056, 10.923], ["Sc", 0.0, 8.275, 12.989], ["Al", 2.89, 8.214, 13.035], ["Al", 4.335, 0.786, 13.079], ["Al", 1.445, 0.786, 13.079], ["Sc", 2.89, 3.295, 13.102], ["Al", 1.415, 10.804, 13.145], ["Al", -1.415, 10.804, 13.145], ["Al", 0.0, 3.347, 13.16], ["Al", 0.0, 13.25, 13.337], ["Sc", 2.89, 13.311, 13.379], ["Al", 1.434, 5.864, 13.843], ["Al", 4.345, 5.864, 13.843], ["Al", 1.471, 9.033, 15.234], ["Al", -1.471, 9.033, 15.234], ["Sc", 0.0, 1.559, 15.307], ["Al", 2.89, 1.44, 15.332], ["Al", 1.484, 11.797, 15.733], ["Al", -1.484, 11.797, 15.733], ["Al", 0.0, 4.279, 15.892], ["Sc", 2.89, 4.295, 15.968], ["Al", -1.451, 14.427, 16.465], ["Al", 1.451, 14.427, 16.465], ["Sc", 0.0, 7.0, 16.586], ["Al", 2.89, 7.04, 16.674], ["Al", 0.0, 9.834, 17.452], ["Al", 4.339, 2.35, 17.536], ["Al", 1.44, 2.35, 17.536], ["Sc", 2.89, 9.812, 17.535], ["Al", 2.89, 12.594, 18.176], ["Sc", 0.0, 12.597, 18.206], ["Al", 4.339, 5.121, 18.27], ["Al", 1.441, 5.121, 18.27], ["Sc", 0.0, 0.338, 18.989], ["Al", 2.89, 0.344, 18.995], ["Al", 1.441, 7.854, 19.035], ["Al", -1.441, 7.854, 19.035], ["Al", -1.439, 10.662, 19.816], ["Al", 1.439, 10.662, 19.816], ["Sc", 2.89, 3.148, 19.849], ["Al", 0.0, 3.146, 19.859], ["Al", 1.446, 13.435, 20.584], ["Al", -1.446, 13.435, 20.584], ["Al", 2.89, 5.932, 20.621], ["Sc", 0.0, 5.931, 20.639], ["Al", 4.328, 1.177, 21.392], ["Al", 1.451, 1.177, 21.392], ["Al", 0.0, 8.706, 21.399], ["Sc", 2.89, 8.711, 21.396], ["Al", 1.446, 3.973, 22.197], ["Al", 4.333, 3.973, 22.197], ["Sc", 0.0, 11.485, 22.174], ["Al", 2.89, 11.489, 22.183], ["Al", 4.334, 6.763, 22.986], ["Al", 1.445, 6.763, 22.986], ["Sc", 2.89, 14.259, 22.966], ["Al", 0.0, 14.26, 22.972], ["Al", 1.445, 9.539, 23.763], ["Al", -1.445, 9.539, 23.763], ["Sc", 2.89, 2.025, 23.764], ["Al", 0.0, 2.02, 23.76], ["Al", -1.445, 12.316, 24.547], ["Al", 1.445, 12.316, 24.547], ["Sc", 0.0, 4.807, 24.55], ["Al", 2.89, 4.807, 24.556]], "upper_crystal": {"fills_the_heights_above_A": 24.95, "vectors_A": [[-5.7793, 0.0, 0.0], [2.8897, -15.0152, 0.0], [-2.8897, 2.7806, 0.7865]], "atoms_A": [["Sc", 2.89, 8.698, 21.411], ["Al", 4.335, 6.752, 22.984], ["Al", 1.445, 6.752, 22.984], ["Al", 2.89, 5.918, 20.624]]}}, "run_times": ["r²SCAN relaxation between two leads, in our DFT code (172 atoms): 11 s on one H200.", "r²SCAN transmission in our DFT code (248 atoms): 5,279 s on 32 vCPUs (Intel Xeon).", "PBEsol transmission in our DFT code (248 atoms): 2,077 s on 32 vCPUs (Intel Xeon).", "LAK transmission in our DFT code (248 atoms): 27,542 s on 32 vCPUs (AMD EPYC 9755)."]}